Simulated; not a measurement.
{"formula": "Hf2Mn", "space_group": "P-3m1", "property": "magnetic ground state among collinear orders", "method": {"name": "r²SCAN", "program": "dft", "known_error": "On metals of V to Ni other than oxides and halides in our tests, it told rightly whether a magnet has a net moment or is an antiferromagnet in 82 of 96, made strong magnets' net moments 14% too large on average, and gave moments to 13 of 22 that have no magnetic order."}, "notes": ["The moments are spins alone, and a site's is that within a sphere whose radius is about 0.4 of its atom's shortest bond.", "The values with spin–orbit coupling rest on a further run, with no atom moved and the spins started along c. All the others leave it out.", "r²SCAN can give a metal moments that are too large, or that the real one lacks, and can choose the wrong order.", "r²SCAN's large moments on Mn made several metals' volumes over 5% too large in our tests."], "caution": "Some of these results are doubtful; see the notes after them.", "structure": {"cell": {"a": 4.702, "c": 3.043}, "sites": [["Hf", "2d", "1/3", "2/3", 0.2701], ["Mn", "1a", 0, 0, 0]], "relaxed_in": "r²SCAN", "starting_structure": "a guess, made by putting other elements into a known structure and scaling its cell"}, "values": {"magnetic_order": "antiferromagnetic", "kind_of_order_is_decided_in_this_method": true, "net_moment_μB_per_formula_unit": 0.0, "site_moments_μB": {"Hf": [0.21, -0.21], "Mn": [3.5, -3.5]}, "with_spin_orbit": {"sizes_of_spin_moments_μB": {"Hf": 0.2, "Mn": 3.5}}, "without_it_on_the_same_k_points": {"sizes_of_spin_moments_μB": {"Hf": 0.2, "Mn": 3.51}}, "list_of_orders": [{"order": "the ground state's order (spins opposed in all of the Mn–Mn pairs at 3.08 Å and none at 4.75 Å)", "energy_meV_per_magnetic_atom": -109}, {"order": "spins opposed in half of the Mn–Mn pairs at 3.08 Å and none at 4.75 Å", "energy_meV_per_magnetic_atom": -49}, {"order": "spins opposed in all of the Mn–Mn pairs at 3.08 Å and 2/3 at 4.75 Å", "energy_meV_per_magnetic_atom": -11.9}, {"order": "parallel spins", "energy_meV_per_magnetic_atom": 0}]}, "ground_state": {"method": "r²SCAN", "program": "dft", "energy_above_hull_meV_per_atom": 182}, "notes_on_the_results": {"notes": ["By their coarse meshes of k-points, the list's energies can be several meV off.", "Another structure of this formula, one from the Materials Project in space group Fd-3m, lies 145 meV per atom below the crystal.", "Spins are opposed in all of the Mn–Mn pairs at 3.04 Å. The spins form alternating (001) layers, 3.0 Å apart.", "This is the lowest state found from seven collinear starts. The list's distances and energies, per Mn, are from rougher runs with fewer k-points, on the structure relaxed from parallel spins. With the two compared states relaxed and with the full k-points, this state lies 143 meV per Mn below parallel spins. The list leaves out further states, from +9.2 up."]}}